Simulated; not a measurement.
{"material": "amorphous Y₉₃Hf₇ oxide", "family": "amorphous high-κ oxides", "design": {"base": "Y", "second": "Hf", "second_percent": 7, "third": null, "third_percent": 0, "fourth": null, "fourth_percent": 0, "nitrogen": 0}, "nominal_atomic_percent": {"Hf": 2.76, "O": 60.55, "Y": 36.69}, "method": "The learned potential PET-MAD-S 1.6 cooled 6 melts of about 99 atoms (starting temperature 3400 to 4300 K) at 88 to 730 K/ps, with its pressure corrected to DFT's, to 45% of their starting temperature, and then to 300 K in a few ps. r²SCAN+rVV10 then relaxed each glass's atoms and volume at 0 K. Springs kept the hot anions from pairing. So fast a quench leaves more disorder than a real glass has, and the composition may really crystallise or unmix. VASP then calculated the cells in r²SCAN+rVV10 at one k-point, without spin. A cell counts as relaxed if no force is over 0.15 eV/Å. A learned potential proposes how the ions follow a strain or a field, and directions in which it slides are pinned. That can leave one cell's modulus a fifth too high. The moduli are Voigt's averages, an upper bound. Neighbours are counted within 1.32 times the cation's usual distance to its three nearest anions, and their means are over the cations. The mean bond length averages each kind of bond's median. The formation energy is from the elements' crystals and molecules, whose runs had their own cutoff and k-meshes, with no correction. The electrons' responses are plain r²SCAN's. The spectrum is of independent electrons on a finer mesh, with the empty bands raised by HSE06's shift. Tauc's line is fitted where α is 30,000 to 200,000 per cm, and no gap is given where it ends well below the cells' lowest transitions. The index is at 633 nm, from ε∞ in a finite field, with that spectrum's dispersion.", "check_against_measurements": {"summary": "Against measurements on dense films and bulk glasses of oxides and oxynitrides, this method's mean error, and its root-mean-square error in a change, were: density 1% low and 5% (45 cases); Young's modulus 18% low and 21% (29 cases); index 1% high and 3% (34 cases); dielectric constant κ 3% low and 37% (76 cases); Tauc gap 13% low and 23% (31 cases, and 1 with no value). Over amorphous materials of all sorts, they were 1% high and 2% for 50 bond lengths, and 1% high and 13% for 53 coordination numbers. No formation energy or thermal conductivity was compared.", "properties": {"density": {"bar": "met", "least_change_taken_as_resolved": "12%"}, "Young's modulus": {"bar": "missed, with an error in a change of 21% (23% among films), against a bar of 11% and 64% for predicting no change", "least_change_taken_as_resolved": "26%"}, "refractive index": {"bar": "missed, with an error in a change of 4.1% among films, against a bar of 3.5% and 19% for predicting no change", "least_change_taken_as_resolved": "7%"}, "dielectric constant κ": {"bar": "missed, with an error in a change of 37% (45% among films), against a bar of 15% and 90% for predicting no change", "least_change_taken_as_resolved": "57%"}, "Tauc gap": {"bar": "missed, with an error in a change of 23%, against a bar of 9% and 39% for predicting no change", "least_change_taken_as_resolved": "26%"}, "mean bond length": {"bar": "missed, with an error in a change of 2.7% among films, against a bar of 2% and 22% for predicting no change", "least_change_taken_as_resolved": "4%"}, "mean coordination number": {"bar": "missed, with an error in a change of 13% (15% among films), against a bar of 10% and 69% for predicting no change", "least_change_taken_as_resolved": "17%"}}}, "density_g_per_cm3": {"mean": 5.498, "standard_error": 0.028, "cells": 6}, "youngs_modulus_gpa": {"mean": 115.489, "standard_error": 3.015, "cells": 6}, "refractive_index": {"mean": 2.004, "standard_error": 0.002, "cells": 4}, "static_dielectric_constant": {"mean": 19.521, "standard_error": 0.773, "cells": 4}, "tauc_gap_ev": {"mean": 5.266, "standard_error": 0.043, "cells": 4}, "mean_coordination": {"mean": 6.123, "standard_error": 0.032, "cells": 6}, "mean_bond_length_angstrom": {"mean": 2.275, "standard_error": 0.004, "cells": 6}, "formation_energy_ev_per_atom": {"mean": -3.808, "standard_error": 0.008, "cells": 6}, "reuss_lower_bound_on_youngs_modulus_gpa": 97.601, "neighbours": {"Hf": {"O": {"number": 6.0, "median_distance_angstrom": 2.093}}, "O": {"Hf": {"number": 0.283, "median_distance_angstrom": 2.093}, "Y": {"number": 3.704, "median_distance_angstrom": 2.289}}, "Y": {"O": {"number": 6.133, "median_distance_angstrom": 2.289}}}, "spectrum": {"note": "Near and below the gap it includes the defect states that so fast a quench leaves.", "photon_energy_ev": [4.3, 4.8, 5.3, 5.8, 6.3, 6.8, 7.3, 7.8, 8.3], "epsilon_2": [0.0, 0.0, 0.064, 0.314, 0.976, 2.165, 3.332, 4.221, 4.828]}, "notes_on_the_results": {"remarks": ["4 of the 6 melts showed Bragg peaks at first, and ended amorphous only when cooled again, faster.", "HSE06's highest filled and lowest empty levels at Γ, which may be a defect's, lie 5.22, 5.11, 4.87, 5.03 eV apart in the cells. It puts the six levels on each side of the gap 1.07 eV further apart, on average, than r²SCAN does.", "Tauc's line is fitted to the cells' mean r²SCAN spectrum of independent electrons, raised by that much, where α is 30,000 to 200,000 cm⁻¹. α first reaches 10,000 cm⁻¹ at 5.40 eV and 100,000 cm⁻¹ at 6.20 eV.", "The cells' own indices are 2.001, 2.009, 2.004, 2.001, and those cells' mean density is 5.481 g/cm³."]}, "run_times": ["melt and quench on the learned potential PET-MAD-S 1.6 (with VASP's single points, to correct its pressure), 6 runs (99 to 101 atoms): 5,969 to 13,227 s each on 4 vCPUs (AMD EPYC).", "r²SCAN+rVV10 relaxation in VASP, 6 runs (99 to 101 atoms): 401 to 1,537 s each on 16 vCPUs (AMD EPYC, Intel Xeon).", "r²SCAN response to a field in VASP, 4 runs (99 to 101 atoms): 1,137 to 1,834 s each on 16 vCPUs (AMD EPYC, Intel Xeon).", "r²SCAN+rVV10 force constants in VASP, 4 runs (99 to 101 atoms): 628 to 1,070 s each on 16 vCPUs (AMD EPYC).", "r²SCAN+rVV10 elastic constants in VASP, 6 runs (99 to 101 atoms): 785 to 1,728 s each on 16 vCPUs (AMD EPYC, Intel Xeon).", "HSE06 levels in VASP, 4 runs (99 to 101 atoms): 307 to 509 s each on 16 vCPUs (AMD EPYC, Intel Xeon).", "r²SCAN optical spectrum in VASP, 4 runs (99 to 101 atoms): 709 to 1,330 s each on 16 vCPUs (AMD EPYC)."]}